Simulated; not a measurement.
{"material": "amorphous Zr₅₀Nb₃₀La₂₀ oxide", "nominal_atomic_percent": {"La": 6.56, "Nb": 9.84, "O": 67.21, "Zr": 16.39}, "how_its_cells_were_made": "The learned potential PET-MAD-S 1.6 cooled 6 melts of about 98 atoms (starting temperature 3800 to 4400 K) at 83 to 97 K/ps, with its pressure corrected to DFT's, to 45% of their starting temperature, and then to 300 K in a few ps. VASP, in r²SCAN+rVV10 without spin, then relaxed each glass's atoms and volume at 0 K. Springs kept the hot anions from pairing. So fast a quench leaves more disorder than a real glass has, and the composition may really crystallise or unmix.", "cell": "Number 3 of 6. One cell's values scatter about the glass's.", "atoms_in_the_cell": {"La": 6, "Nb": 10, "O": 66, "Zr": 16}, "structure": {"method": "A learned potential's quench, last relaxed in r²SCAN+rVV10 by our DFT code.", "cubic_cell_side_angstrom": 10.932, "positions_angstrom": {"La": [[9.12, 1.2, 4.98], [2.74, 5.11, 8.88], [8.63, 9.0, 0.12], [8.72, 4.97, 6.77], [5.46, 6.5, 3.9], [3.18, 1.35, 7.85]], "Nb": [[9.05, 4.3, 3.57], [4.83, 3.9, 6.24], [0.36, 9.4, 2.73], [8.07, 10.64, 8.08], [2.04, 6.61, 1.52], [2.21, 1.84, 0.4], [6.34, 2.63, 9.41], [7.49, 5.75, 9.76], [2.94, 8.48, 7.54], [5.04, 6.75, 0.36]], "O": [[2.31, 9.74, 3.56], [5.72, 2.53, 2.51], [10.82, 6.38, 6.96], [5.44, 5.54, 1.75], [0.05, 0.07, 3.87], [5.55, 10.51, 1.05], [9.02, 8.98, 8.25], [0.96, 5.88, 0.06], [1.2, 0.99, 9.73], [10.9, 8.77, 4.71], [6.95, 10.47, 6.63], [4.85, 8.87, 8.18], [5.37, 8.88, 3.36], [3.05, 2.98, 10.25], [7.49, 1.65, 8.35], [4.95, 3.44, 8.18], [6.09, 5.39, 6.26], [0.53, 2.69, 1.08], [3.81, 6.69, 7.31], [7.12, 0.17, 4.05], [4.59, 4.23, 4.36], [1.17, 1.13, 6.49], [1.26, 4.92, 4.74], [7.44, 5.13, 3.07], [3.06, 0.1, 0.55], [2.96, 10.07, 9.03], [2.87, 2.42, 2.1], [4.84, 2.02, 5.79], [2.2, 7.96, 5.78], [9.52, 6.15, 9.64], [3.77, 7.34, 2.19], [9.6, 0.45, 7.15], [10.48, 4.75, 2.22], [8.14, 3.4, 5.0], [10.8, 8.69, 10.21], [5.52, 6.38, 9.37], [8.43, 0.04, 1.46], [8.32, 4.9, 0.47], [1.83, 8.77, 1.18], [3.03, 4.1, 6.59], [8.57, 2.7, 2.2], [4.55, 0.3, 3.48], [5.9, 8.16, 5.67], [0.27, 10.88, 1.1], [0.92, 9.36, 7.41], [0.96, 7.25, 2.97], [10.6, 2.97, 4.22], [4.39, 8.54, 0.18], [9.95, 2.98, 10.01], [7.02, 7.2, 0.2], [1.89, 7.52, 8.84], [7.02, 2.07, 0.21], [10.09, 3.07, 6.88], [2.23, 2.48, 4.49], [3.44, 10.24, 6.24], [9.43, 0.43, 9.8], [6.01, 4.33, 10.54], [7.67, 6.73, 8.06], [6.94, 10.0, 9.58], [7.6, 4.14, 8.7], [2.42, 5.05, 2.37], [3.4, 5.98, 10.89], [1.33, 3.17, 8.14], [5.01, 1.15, 9.39], [9.78, 8.64, 2.13], [9.6, 5.78, 4.65]], "Zr": [[4.12, 2.25, 3.76], [1.4, 10.16, 5.44], [6.66, 0.74, 2.14], [6.78, 3.91, 1.46], [5.8, 7.21, 7.44], [1.22, 3.55, 2.97], [1.41, 9.9, 10.44], [1.07, 3.28, 6.03], [4.96, 10.13, 9.95], [5.57, 10.09, 5.02], [3.84, 9.53, 2.16], [10.71, 7.88, 8.34], [10.28, 4.7, 0.14], [0.57, 6.8, 5.02], [10.6, 1.8, 8.43], [9.66, 1.39, 0.63]]}}, "density": {"method": "The volume that VASP's r²SCAN+rVV10 gave after the learned potential's quench.", "known_error": "It was 4% from the measured density (root mean square) in 45 oxide glasses and dense films.", "g_per_cm3": 5.44}, "thermal_conductivity": {"method": "Calculated by the harmonic theory of Allen and Feldman, in r²SCAN+rVV10 without spin, by our plane-wave PAW DFT code. That relaxed the cell's atoms again at its volume, to 0.003 eV/Å, and found its force constants by perturbation theory, at 500 eV and Γ. They were interpolated to 4×4×4 wavevectors, with the long-ranged forces of the Born charges. A mode's diffusivity sums its couplings to the others by the heat flux, and we gave that sum's delta function a Gaussian's standard deviation of 1.1 meV, which is four spacings of the lower half of the modes. The modes have Bose–Einstein statistics, and the structure is frozen at every temperature. Anharmonicity, the long free paths of sound waves, any electrons' heat and a film's interfaces are left out.", "known_error": "It usually reads low, and it failed its check on films. For about 55 bulk oxide glasses at room temperature, it gave a median 0.8 of the measured value, and 0.65 to 1.1 for eight in ten. About a quarter of those were measured as diffusivities, which we multiplied by our own heat capacities. For 19 oxide and nitride films the median was 0.8 too, but that range was 0.5 to 1.6, and it predicted the changes between one laboratory's films no better than assuming none. In–Zn and In–Ga–Zn oxides read 0.45 to 0.75, and no oxide of Hf or Zr could be checked. Other temperatures are nearly unchecked, and the cold values can be much lower still, as Si₃N₄'s was at 100 K.", "at_300_k_w_per_m_k": 0.922, "along_x_y_and_z_at_300_k_w_per_m_k": [0.869, 0.903, 0.994], "by_temperature_w_per_m_k": {"100 K": 0.452, "150 K": 0.636, "200 K": 0.767, "250 K": 0.858, "300 K": 0.922, "400 K": 1.0, "500 K": 1.04, "600 K": 1.07}}, "dielectric_response": {"method": "Perturbation theory in r²SCAN+rVV10 by our DFT code, on a shifted 2×2×2 mesh, with the ions' part from the harmonic modes at Γ. One soft mode can dominate that part in a cell.", "known_error": "These weren't themselves checked against measurements. In 356 oxide cells both constants were a median 2% above those of a method in VASP, whose static constant erred by about 25% against measured oxides. That one was 1.6 to 1.8 times too high for five of nine films with much La or Zr, and only 0.4 to 0.6 of the four highest measured constants, those of Nb₂O₅, SrTa₂O₆, LaLuO₃ and a bismuth borate.", "electronic_dielectric_constant": 4.7, "static_dielectric_constant": 27.4, "mean_born_charges_e": {"La": 4.43, "Nb": 5.92, "O": -2.58, "Zr": 5.29}}, "run_times": ["r²SCAN+rVV10 relaxation, perturbation theory with a field and Allen–Feldman sums in our DFT code (98 atoms): 576 s on 16 vCPUs (AMD EPYC)."]}